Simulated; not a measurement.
{"material": "HfSi on O-terminated diamond(111)", "family": "contacts to diamond", "design": {"semiconductor": "diamond", "face": "(111)", "contact": "HfSi", "termination": "O"}, "name": "HfSi on O-terminated diamond(111)", "semiconductor": "diamond", "semiconductor_face": "(111)", "contact": "HfSi", "contact_structure": "FeB type", "contact_space_group": "Pnma", "spin": "none, so any magnetic order is left out", "terminating_element": "O", "segregated_element": null, "method": "Periodic cells of alternating semiconductor and contact, each with two interfaces and its own orientation of the contact, which takes the strain. The learned potential PET-MAD chose each cell's endings and arrangement. Our DFT code then relaxed all but the semiconductor's middle in r²SCAN (PAW, 480 eV). A barrier joins r²SCAN's Fermi level to the bulk's HSE06 band edges through the electrostatic potential in that middle, with spin–orbit coupling in the valence edge. It and the interface energy are means of the cell's two interfaces. The interface energy is against the bulk semiconductor and the strained contact, whose strain energy is the learned potential's, at the chemical potentials given, which are in the middle of any range that is left free, and against the pure element for any added atoms. That with no reservoir has each cell at the potentials that favour it least, of those that the two crystals allow. A relaxation has settled once its forces are under 0.12 eV/Å and the next step promises under 0.03 eV, or once they are under 0.35 eV/Å and two steps have gained under 0.03 eV.", "check_against_measurements": {"summary": "This method failed its comparison with measurements on such contacts. Against published hole barriers of 38 contacts on bare or terminated diamond, it was 0.62 eV off (root mean square), and 0.31 eV too high on average. The difference between two contacts or terminations was 0.66 eV off, which ties with the 0.67 eV of predicting none. Compounds and interface energies are unchecked. That comparison came before terminated faces were made to keep their order, and a rerun of most of those cases was no better. The calculated gap is 5.30 eV, against a measured 5.47 (as quoted by Baumann and Nemanich, Journal of Applied Physics 83, 2072, 1998). So these values are this method's, and aren't known to be a real contact's.", "properties": {}}, "notes": ["with one cell, the barrier is that of the arrangement found, and another search could give a different one", "the interface energy includes the added atoms' binding, against their own gas or crystal, so it can be negative", "every interface is clean and at 0 K; the search lets the outer 3 to 4 Å of each crystal mix, which for a reactive metal can take up most or all of the contact, as that may be only 11 Å thick", "the search is short and can miss the lowest arrangement, and the barriers have no image lowering or band bending", "the k-mesh is shifted to leave out the zone's centre, so states at a band's very edge aren't sampled; a negative barrier means that the Fermi level lies in the band, and its size is rough", "VASP supplied the band edges' small steps from the k-mesh to the true extrema, and the spin–orbit shift", "each face has one terminating atom for each of its outer atoms, and the search favoured arrangements that keep that layer on it under the contact"], "electron_barrier_eV": 3.61, "hole_barrier_eV": 1.69, "hse06_band_gap_eV": 5.3, "interface_energy_J_per_m2": -4.64, "interface_energy_with_no_reservoir_J_per_m2": -4.36, "values_are": "means over the cells", "cells_without_a_result": 0, "barrier_standard_error_eV": 0.52, "barrier_standard_error_is": "from the 0.52 eV by which such a contact's cells usually scatter", "chemical_potentials_against_the_elements_eV": {"C": 0.0, "Hf": -0.86, "Si": -0.86}, "cells": [{"contact_face": "(001)", "contact_strains_percent": [0.1, -4.7], "area_angstrom2": 49.4, "formula": "C198Hf20O18Si18", "electron_barrier_eV": 3.61, "hole_barrier_eV": 1.69, "interface_energy_J_per_m2": -4.64, "rough_electron_barriers_at_the_semiconductors_upper_and_lower_faces_from_the_field_in_its_middle_eV": [3.69, 3.53], "k_mesh": [4, 4, 1], "largest_force_eV_per_angstrom": 0.294, "relaxation_settled": true, "thickest_mixed_layer_angstrom": 0.0, "contact_atoms": 38, "contact_atoms_over_3.6_angstrom_from_the_semiconductors": 30, "structure_from_the_learned_potential": {"lattice_angstrom": [[7.553, 0.0, 0.0], [-3.777, 6.541, 0.0], [3.151, -2.318, 38.927]], "species": ["Hf", "Hf", "Si", "Si", "Hf", "Hf", "Si", "Si", "Hf", "Hf", "Si", "Si", "O", "O", "O", "O", "O", "O", "O", "O", "O", "C", "C", "C", "C", "C", "C", "C", "C", "C", "C", "C", "C", "C", "C", "C", "C", "C", "C", "C", "C", "C", "C", "C", "C", "C", "C", "C", "C", "C", "C", "C", "C", "C", "C", "C", "C", "C", "C", "C", "C", "C", "C", "C", "C", "C", "C", "C", "C", "C", "C", "C", "C", "C", "C", "C", "C", "C", "C", "C", "C", "C", "C", "C", "C", "C", "C", "C", "C", "C", "C", "C", "C", "C", "C", "C", "C", "C", "C", "C", "C", "C", "C", "C", "C", "C", "C", "C", "C", "C", "C", "C", "C", "C", "C", "C", "C", "C", "C", "C", "C", "C", "C", "C", "C", "C", "C", "C", "C", "C", "C", "C", "C", "C", "C", "C", "C", "C", "C", "C", "C", "C", "C", "C", "C", "C", "C", "C", "C", "C", "C", "C", "C", "C", "C", "C", "C", "C", "C", "C", "C", "C", "C", "C", "C", "C", "C", "C", "C", "C", "C", "C", "C", "C", "C", "C", "C", "C", "C", "C", "C", "C", "C", "C", "C", "C", "C", "C", "C", "C", "C", "C", "C", "C", "C", "C", "C", "C", "C", "C", "C", "C", "C", "C", "C", "C", "C", "C", "C", "C", "C", "C", "C", "C", "C", "C", "C", "C", "C", "O", "O", "O", "O", "O", "O", "O", "O", "O", "Hf", "Hf", "Hf", "Hf", "Si", "Si", "Si", "Si", "Hf", "Hf", "Hf", "Hf", "Si", "Si", "Si", "Si", "Hf", "Hf", "Hf", "Hf", "Si", "Si", "Si", "Si", "Hf", "Hf"], "cartesian_positions_angstrom": [[5.033, 3.833, -16.295], [1.257, 3.839, -16.281], [3.142, 5.672, -16.279], [-0.629, 5.672, -16.278], [1.256, 0.649, -15.273], [5.035, 0.626, -15.23], [3.15, 2.48, -14.973], [-0.639, 2.482, -14.972], [3.427, 4.965, -13.384], [-0.908, 4.964, -13.386], [1.256, 0.887, -12.746], [5.036, 1.434, -12.715], [-2.517, 4.407, -12.097], [0.021, 0.017, -11.939], [2.491, 0.02, -11.945], [3.778, 2.176, -11.935], [-1.256, 2.176, -11.942], [1.267, 6.524, -11.922], [1.254, 2.232, -11.888], [0.03, 4.343, -11.888], [2.478, 4.353, -11.892], [5.033, 4.367, -10.601], [3.78, 2.182, -10.529], [6.289, 2.184, -10.535], [0.007, 4.355, -10.52], [2.505, 4.361, -10.524], [1.253, 6.537, -10.51], [-0.004, -0.0, -10.5], [2.523, 0.004, -10.506], [1.26, 2.184, -10.5], [3.777, 5.083, -10.033], [-1.264, 5.089, -10.042], [5.035, 2.915, -10.026], [3.777, 0.731, -9.997], [2.52, 2.907, -10.002], [6.288, 0.731, -10.007], [1.255, 5.091, -9.995], [-0.003, 2.902, -10.003], [1.259, 0.729, -9.986], [3.782, 5.089, -8.474], [5.036, 2.92, -8.474], [-1.266, 5.083, -8.482], [3.773, 0.734, -8.462], [-0.005, 2.908, -8.468], [1.261, 5.087, -8.461], [2.519, 2.909, -8.465], [6.298, 0.728, -8.47], [1.258, 0.729, -8.458], [5.039, 1.456, -7.963], [2.52, 5.819, -7.955], [-1.258, 3.636, -7.956], [-0.003, 5.816, -7.958], [-2.516, 5.815, -7.957], [3.778, 3.638, -7.956], [1.256, 3.632, -7.949], [2.515, 1.456, -7.945], [-0.002, 1.458, -7.952], [5.033, 1.459, -6.421], [2.522, 5.814, -6.415], [-0.001, 5.816, -6.416], [-2.519, 5.81, -6.416], [3.783, 3.641, -6.413], [-1.263, 3.634, -6.417], [0.001, 1.456, -6.415], [1.256, 3.633, -6.411], [2.52, 1.455, -6.411], [5.038, 0.003, -5.907], [6.294, 2.18, -5.906], [-3.775, 6.543, -5.903], [3.776, 2.185, -5.903], [-0.005, 4.361, -5.908], [2.518, 4.36, -5.905], [2.515, -0.001, -5.905], [1.26, 2.18, -5.899], [5.04, 4.362, -5.894], [5.035, -0.0, -4.364], [-0.0, -0.001, -4.363], [6.293, 2.184, -4.367], [-0.001, 4.361, -4.368], [3.775, 2.181, -4.363], [2.516, 4.363, -4.366], [-2.517, 4.36, -4.355], [1.259, 2.182, -4.36], [-1.258, 6.542, -4.366], [5.035, 2.906, -3.849], [3.774, 5.087, -3.851], [6.294, 0.73, -3.854], [-0.002, 2.909, -3.851], [-1.256, 5.09, -3.852], [1.26, 0.725, -3.852], [2.518, 2.912, -3.85], [1.257, 5.087, -3.852], [3.776, 0.726, -3.852], [5.036, 2.907, -2.313], [3.777, 5.088, -2.313], [6.294, 0.727, -2.313], [0.0, 2.907, -2.313], [-1.259, 5.088, -2.313], [1.259, 0.727, -2.313], [2.518, 2.907, -2.313], [1.259, 5.088, -2.313], [3.777, 0.727, -2.313], [-1.259, 3.634, -1.799], [-2.518, 5.814, -1.799], [0.0, 1.454, -1.799], [1.259, 3.634, -1.799], [0.0, 5.814, -1.799], [2.518, 1.454, -1.799], [3.777, 3.634, -1.799], [2.518, 5.814, -1.799], [5.036, 1.454, -1.799], [-1.259, 3.634, -0.257], [-2.518, 5.814, -0.257], [0.0, 1.454, -0.257], [1.259, 3.634, -0.257], [0.0, 5.814, -0.257], [2.518, 1.454, -0.257], [3.777, 3.634, -0.257], [2.518, 5.814, -0.257], [5.036, 1.454, -0.257], [0.0, 4.361, 0.257], [2.518, 0.0, 0.257], [1.259, 2.18, 0.257], [2.518, 4.361, 0.257], [5.036, 0.0, 0.257], [3.777, 2.18, 0.257], [5.036, 4.361, 0.257], [0.0, 0.0, 0.257], [-1.259, 2.18, 0.257], [0.0, 4.361, 1.799], [2.518, 0.0, 1.799], [1.259, 2.18, 1.799], [2.518, 4.361, 1.799], [5.036, 0.0, 1.799], [3.777, 2.18, 1.799], [5.036, 4.361, 1.799], [-3.777, 6.541, 1.799], [-1.259, 2.18, 1.799], [1.259, 5.088, 2.313], [3.777, 0.727, 2.313], [2.518, 2.907, 2.313], [3.777, 5.088, 2.313], [6.294, 0.727, 2.313], [5.036, 2.907, 2.313], [-1.259, 5.088, 2.313], [1.259, 0.727, 2.313], [0.0, 2.907, 2.313], [1.262, 5.09, 3.85], [3.781, 0.729, 3.851], [2.52, 2.906, 3.852], [3.779, 5.087, 3.852], [6.297, 0.727, 3.851], [5.04, 2.911, 3.854], [-1.259, 5.086, 3.851], [1.263, 0.73, 3.851], [0.004, 2.91, 3.851], [3.777, 3.632, 4.362], [-2.516, 5.817, 4.36], [-1.254, 3.634, 4.367], [0.0, 5.814, 4.361], [1.263, 3.636, 4.362], [5.04, 1.457, 4.37], [2.521, 5.815, 4.366], [2.522, 1.455, 4.371], [0.002, 1.456, 4.366], [3.78, 3.635, 5.903], [-2.515, 5.815, 5.899], [1.263, 3.637, 5.903], [2.515, 5.815, 5.906], [0.002, 5.816, 5.9], [2.516, 1.458, 5.91], [5.039, 1.454, 5.912], [-1.262, 3.633, 5.908], [0.004, 1.454, 5.907], [2.522, 4.361, 6.422], [5.035, -0.001, 6.421], [2.52, 0.001, 6.416], [5.034, 4.363, 6.421], [1.258, 2.187, 6.42], [0.001, 4.36, 6.411], [3.777, 6.538, 6.415], [3.778, 2.183, 6.418], [6.299, 2.179, 6.426], [2.52, 0.003, 7.946], [2.521, 4.363, 7.965], [1.265, 6.537, 7.957], [-0.002, 4.357, 7.951], [5.038, 4.357, 7.958], [3.778, 2.186, 7.96], [3.771, 6.534, 7.952], [1.26, 2.186, 7.959], [-1.257, 2.184, 7.974], [3.783, 0.73, 8.458], [-1.258, 5.082, 8.455], [1.254, 0.73, 8.448], [1.26, 5.078, 8.475], [2.518, 2.915, 8.483], [6.296, 0.721, 8.476], [3.778, 5.08, 8.481], [0.004, 2.914, 8.489], [5.035, 2.912, 8.49], [3.781, 0.732, 9.978], [1.26, 0.735, 9.967], [-1.258, 5.086, 9.976], [1.264, 5.082, 10.029], [6.296, 0.721, 10.019], [2.519, 2.911, 10.04], [3.775, 5.086, 10.035], [0.005, 2.912, 10.047], [5.037, 2.915, 10.049], [-0.014, 5.826, 10.471], [-2.499, 5.832, 10.473], [2.52, 1.444, 10.499], [5.039, 1.449, 10.52], [0.002, 1.447, 10.518], [1.264, 3.63, 10.58], [2.518, 5.814, 10.554], [3.775, 3.63, 10.578], [-1.255, 3.648, 10.567], [-0.067, 5.857, 11.823], [-2.444, 5.865, 11.826], [2.525, 1.396, 11.866], [5.015, 1.421, 11.908], [0.023, 1.421, 11.905], [1.276, 3.621, 12.035], [2.526, 5.787, 12.006], [-1.254, 3.669, 11.988], [3.761, 3.617, 12.032], [6.297, 2.111, 13.173], [4.116, 5.269, 13.263], [0.938, 5.288, 13.262], [2.513, 2.489, 13.376], [4.368, 0.966, 14.876], [0.674, 0.958, 14.874], [0.634, 3.774, 15.616], [4.408, 3.768, 15.624], [2.522, 5.89, 15.92], [-1.255, 5.869, 15.927], [0.643, 1.564, 17.422], [4.399, 1.563, 17.427], [-1.257, 3.417, 17.212], [2.52, 3.435, 17.239], [2.52, 0.096, 18.558], [6.298, 0.102, 18.558], [0.629, 4.793, 18.544], [4.412, 4.791, 18.553], [-1.26, 2.548, 19.896], [2.525, 2.546, 19.899], [0.631, 0.679, 20.014], [4.409, 0.673, 20.02], [0.632, 3.935, 21.131], [4.409, 3.934, 21.151], [-1.264, 5.808, 21.248], [2.529, 5.809, 21.248]]}, "structure_relaxed_in_r2scan": {"lattice_angstrom": [[7.553, 0.0, 0.0], [-3.777, 6.541, 0.0], [3.138, -2.356, 39.036]], "species": ["Hf", "Hf", "Si", "Si", "Hf", "Hf", "Si", "Si", "Hf", "Hf", "Si", "Si", "O", "O", "O", "O", "O", "O", "O", "O", "O", "C", "C", "C", "C", "C", "C", "C", "C", "C", "C", "C", "C", "C", "C", "C", "C", "C", "C", "C", "C", "C", "C", "C", "C", "C", "C", "C", "C", "C", "C", "C", "C", "C", "C", "C", "C", "C", "C", "C", "C", "C", "C", "C", "C", "C", "C", "C", "C", "C", "C", "C", "C", "C", "C", "C", "C", "C", "C", "C", "C", "C", "C", "C", "C", "C", "C", "C", "C", "C", "C", "C", "C", "C", "C", "C", "C", "C", "C", "C", "C", "C", "C", "C", "C", "C", "C", "C", "C", "C", "C", "C", "C", "C", "C", "C", "C", "C", "C", "C", "C", "C", "C", "C", "C", "C", "C", "C", "C", "C", "C", "C", "C", "C", "C", "C", "C", "C", "C", "C", "C", "C", "C", "C", "C", "C", "C", "C", "C", "C", "C", "C", "C", "C", "C", "C", "C", "C", "C", "C", "C", "C", "C", "C", "C", "C", "C", "C", "C", "C", "C", "C", "C", "C", "C", "C", "C", "C", "C", "C", "C", "C", "C", "C", "C", "C", "C", "C", "C", "C", "C", "C", "C", "C", "C", "C", "C", "C", "C", "C", "C", "C", "C", "C", "C", "C", "C", "C", "C", "C", "C", "C", "C", "C", "C", "C", "C", "C", "C", "O", "O", "O", "O", "O", "O", "O", "O", "O", "Hf", "Hf", "Hf", "Hf", "Si", "Si", "Si", "Si", "Hf", "Hf", "Hf", "Hf", "Si", "Si", "Si", "Si", "Hf", "Hf", "Hf", "Hf", "Si", "Si", "Si", "Si", "Hf", "Hf"], "cartesian_positions_angstrom": [[5.036, 3.852, -16.351], [1.255, 3.852, -16.376], [3.132, 5.711, -16.307], [-0.623, 5.721, -16.309], [1.259, 0.646, -15.302], [5.049, 0.713, -15.262], [3.119, 2.535, -15.033], [-0.606, 2.524, -15.015], [3.423, 4.948, -13.383], [-0.882, 4.976, -13.382], [1.256, 0.914, -12.782], [5.034, 1.425, -12.741], [-2.512, 4.388, -12.09], [0.024, 0.034, -11.969], [2.499, 0.036, -11.967], [3.778, 2.176, -11.946], [-1.268, 2.176, -11.941], [1.254, 6.529, -11.906], [1.253, 2.248, -11.896], [0.044, 4.352, -11.887], [2.481, 4.356, -11.888], [5.037, 4.371, -10.606], [3.782, 2.18, -10.546], [6.285, 2.186, -10.542], [0.012, 4.36, -10.522], [2.508, 4.358, -10.525], [1.261, 6.534, -10.509], [-0.004, 0.0, -10.531], [2.524, 0.004, -10.528], [1.26, 2.194, -10.514], [3.779, 5.089, -10.046], [-1.261, 5.09, -10.046], [5.03, 2.915, -10.046], [3.777, 0.731, -10.012], [2.524, 2.906, -10.012], [6.299, 0.732, -10.014], [1.263, 5.09, -9.997], [-0.006, 2.905, -10.013], [1.258, 0.732, -10.01], [3.784, 5.086, -8.489], [5.035, 2.92, -8.49], [-1.263, 5.09, -8.49], [3.775, 0.729, -8.473], [-0.002, 2.909, -8.475], [1.261, 5.089, -8.471], [2.522, 2.909, -8.474], [6.297, 0.731, -8.476], [1.259, 0.727, -8.472], [5.036, 1.458, -7.971], [2.523, 5.816, -7.965], [-1.261, 3.642, -7.971], [-0.002, 5.814, -7.966], [-2.517, 5.814, -7.968], [3.78, 3.639, -7.966], [1.26, 3.639, -7.957], [2.517, 1.454, -7.957], [0.0, 1.455, -7.961], [5.036, 1.454, -6.426], [2.52, 5.815, -6.421], [-0.003, 5.814, -6.425], [-2.52, 5.812, -6.425], [3.778, 3.637, -6.425], [-1.261, 3.638, -6.428], [0.001, 1.455, -6.424], [1.258, 3.636, -6.422], [2.515, 1.453, -6.417], [5.033, -0.002, -5.916], [6.295, 2.183, -5.913], [-3.775, 6.544, -5.91], [3.777, 2.182, -5.914], [-0.002, 4.362, -5.909], [2.518, 4.36, -5.907], [2.515, -0.004, -5.912], [1.256, 2.185, -5.908], [5.034, 4.362, -5.908], [5.034, -0.001, -4.376], [-0.004, -0.0, -4.369], [6.292, 2.18, -4.37], [-0.002, 4.362, -4.369], [3.773, 2.178, -4.372], [2.517, 4.358, -4.364], [-2.519, 4.358, -4.368], [1.258, 2.183, -4.37], [-1.256, 6.54, -4.371], [5.032, 2.905, -3.853], [3.776, 5.088, -3.855], [6.289, 0.724, -3.856], [-0.002, 2.91, -3.853], [-1.261, 5.087, -3.853], [1.259, 0.726, -3.859], [2.516, 2.905, -3.85], [1.258, 5.09, -3.856], [3.779, 0.724, -3.855], [5.036, 2.907, -2.313], [3.777, 5.088, -2.313], [6.294, 0.727, -2.313], [0.0, 2.907, -2.313], [-1.259, 5.088, -2.313], [1.259, 0.727, -2.313], [2.518, 2.907, -2.313], [1.259, 5.088, -2.313], [3.777, 0.727, -2.313], [-1.259, 3.634, -1.799], [-2.518, 5.814, -1.799], [0.0, 1.454, -1.799], [1.259, 3.634, -1.799], [0.0, 5.814, -1.799], [2.518, 1.454, -1.799], [3.777, 3.634, -1.799], [2.518, 5.814, -1.799], [5.036, 1.454, -1.799], [-1.259, 3.634, -0.257], [-2.518, 5.814, -0.257], [0.0, 1.454, -0.257], [1.259, 3.634, -0.257], [0.0, 5.814, -0.257], [2.518, 1.454, -0.257], [3.777, 3.634, -0.257], [2.518, 5.814, -0.257], [5.036, 1.454, -0.257], [0.0, 4.361, 0.257], [2.518, 0.0, 0.257], [1.259, 2.18, 0.257], [2.518, 4.361, 0.257], [5.036, 0.0, 0.257], [3.777, 2.18, 0.257], [5.036, 4.361, 0.257], [0.0, 0.0, 0.257], [-1.259, 2.18, 0.257], [0.0, 4.361, 1.799], [2.518, 0.0, 1.799], [1.259, 2.18, 1.799], [2.518, 4.361, 1.799], [5.036, 0.0, 1.799], [3.777, 2.18, 1.799], [5.036, 4.361, 1.799], [-3.777, 6.541, 1.799], [-1.259, 2.18, 1.799], [1.259, 5.088, 2.313], [3.777, 0.727, 2.313], [2.518, 2.907, 2.313], [3.777, 5.088, 2.313], [6.294, 0.727, 2.313], [5.036, 2.907, 2.313], [-1.259, 5.088, 2.313], [1.259, 0.727, 2.313], [0.0, 2.907, 2.313], [1.256, 5.089, 3.853], [3.777, 0.729, 3.854], [2.521, 2.907, 3.856], [3.779, 5.088, 3.853], [6.295, 0.725, 3.853], [5.034, 2.906, 3.854], [-1.258, 5.086, 3.854], [1.259, 0.727, 3.854], [0.003, 2.905, 3.855], [3.778, 3.637, 4.369], [-2.517, 5.815, 4.367], [-1.259, 3.63, 4.367], [-0.001, 5.817, 4.368], [1.262, 3.635, 4.366], [5.037, 1.452, 4.371], [2.518, 5.813, 4.369], [2.518, 1.455, 4.369], [-0.001, 1.452, 4.374], [3.774, 3.634, 5.908], [-2.519, 5.813, 5.906], [1.257, 3.634, 5.906], [2.516, 5.812, 5.908], [-0.002, 5.814, 5.907], [2.517, 1.452, 5.909], [5.035, 1.455, 5.912], [-1.26, 3.633, 5.909], [-0.006, 1.452, 5.917], [2.515, 4.359, 6.422], [5.036, -0.001, 6.42], [2.516, -0.002, 6.421], [5.032, 4.358, 6.423], [1.257, 2.184, 6.424], [-0.0, 4.359, 6.42], [3.774, 6.537, 6.422], [3.776, 2.184, 6.422], [6.291, 2.182, 6.433], [2.515, -0.002, 7.953], [2.517, 4.358, 7.966], [1.254, 6.537, 7.96], [0.002, 4.356, 7.959], [5.026, 4.352, 7.965], [3.774, 2.183, 7.963], [3.768, 6.539, 7.96], [1.256, 2.184, 7.968], [-1.258, 2.184, 7.98], [3.774, 0.731, 8.462], [-1.262, 5.075, 8.459], [1.252, 0.727, 8.461], [1.262, 5.08, 8.482], [2.517, 2.912, 8.489], [6.287, 0.721, 8.481], [3.768, 5.085, 8.486], [-0.0, 2.914, 8.494], [5.032, 2.905, 8.494], [3.776, 0.732, 9.981], [1.256, 0.729, 9.98], [-1.258, 5.082, 9.983], [1.263, 5.087, 10.037], [6.296, 0.72, 10.029], [2.515, 2.907, 10.05], [3.771, 5.076, 10.04], [-0.002, 2.905, 10.051], [5.037, 2.903, 10.051], [-0.016, 5.828, 10.482], [-2.505, 5.823, 10.477], [2.515, 1.441, 10.513], [5.033, 1.444, 10.535], [0.004, 1.446, 10.535], [1.255, 3.628, 10.582], [2.518, 5.81, 10.567], [3.778, 3.621, 10.587], [-1.26, 3.642, 10.573], [-0.073, 5.866, 11.829], [-2.445, 5.857, 11.823], [2.51, 1.392, 11.875], [5.017, 1.423, 11.913], [0.022, 1.418, 11.912], [1.271, 3.611, 12.034], [2.519, 5.791, 12.02], [-1.26, 3.664, 11.989], [3.768, 3.608, 12.036], [6.302, 2.098, 13.178], [4.129, 5.258, 13.265], [0.913, 5.254, 13.259], [2.531, 2.455, 13.402], [4.376, 0.93, 14.902], [0.683, 0.92, 14.891], [0.605, 3.705, 15.642], [4.402, 3.685, 15.632], [2.506, 5.846, 15.944], [-1.278, 5.856, 15.967], [0.634, 1.55, 17.452], [4.407, 1.554, 17.45], [-1.271, 3.398, 17.231], [2.503, 3.408, 17.258], [2.509, 0.084, 18.575], [6.283, 0.084, 18.564], [0.616, 4.779, 18.574], [4.4, 4.772, 18.582], [-1.28, 2.559, 19.92], [2.508, 2.557, 19.934], [0.615, 0.667, 20.052], [4.393, 0.664, 20.05], [0.613, 3.914, 21.195], [4.393, 3.932, 21.203], [-1.274, 5.801, 21.284], [2.497, 5.806, 21.279]]}}], "notes_on_the_results": {"notes": ["the search could add or remove atoms at the chemical potentials given, as if from a reservoir, and the interface energy includes what that gained; had the two crystals been their only source, with pure elements left over, the same cells would give −4.36 J/m², or less if those elements reacted in turn"]}, "run_times": ["structure search with the learned potential PET-MAD (254 atoms): 2,140 s on 16 vCPUs (AMD EPYC).", "r²SCAN relaxation in our DFT code (254 atoms): 611 s on 16 vCPUs (Intel Xeon).", "r²SCAN single point in our DFT code (254 atoms): 1,122 s on 16 vCPUs (AMD EPYC)."]}